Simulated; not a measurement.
{"fragment": "CH3N(CH2)CH2", "formula": "C3H7N", "face": "Ni(111)", "about": "Part of a network of reactions for the thermal atomic layer deposition of Ni on itself. The slab was cut from the crystal at rev-vdW-DF2's lattice (a = 3.497 Å), and is 6.1 Å thick, with its lowest 50% of atoms held. It's a magnet in rev-vdW-DF2, with up to 0.7 μB on an atom, and the learned potentials that proposed its structures take no spin. In rev-vdW-DF2's tests of this slab with Cl, CO and an adatom, a finer k-mesh than the energies' moved an energy of adsorption by up to 0.01 eV (0.8%), a wider cell (where the site was the same) by 0.007 eV (0.4%), and more held layers by 0.01 eV (0.6%), where the percentages are of those energies' mean size. r²SCAN+rVV10 makes the clean slab a stronger magnet than rev-vdW-DF2 does (0.81 μB an atom against 0.65), and can stand apart on it: counted from CH₄ and H₂, it puts a C atom 0.48 eV higher, against at most 0.13 on the pure metals without spin.", "method": "Plane-wave PAW DFT. rev-vdW-DF2 made the structures and vibrations, from starts that learned potentials proposed, and r²SCAN+rVV10, optB88-vdW and RPBE are single points on those structures. optB88-vdW is close kin to rev-vdW-DF2, so their agreement shows little, and RPBE has no dispersion, so it binds large fragments too weakly. A star marks what is adsorbed. Each fragment is alone in its cell on a clean face, where a film that grows is crowded and rough. Energies are electronic, with no zero-point energy unless they say so. The slab is Ni64, with its lowest 32 atoms held, in a cell of 0.85 nm² by 22.5 Å, with a dipole correction. Its k-mesh is 2×2 shifted for structures and 3×3 shifted for energies, which are extrapolated from a Gaussian smearing of 0.2 eV. Each energy had a search for lower electronic states. rev-vdW-DF2's also tested for a magnet, and the other methods have spin only where it found one. Free molecules and solids were relaxed in rev-vdW-DF2 too, in cells and meshes of their own, and each method has one cutoff for them and the slab. Atoms count as bonded within 1.22 times the sum of their covalent radii plus 0.1 Å, and hollows of different stacking aren't told apart. Wavenumbers are with the slab held still, so by the reduced mass the stretch of a bond to one of its atoms is too low, by up to about half where that atom is much the lighter.", "search": "The learned potential PET-MAD relaxed 112 starts, which were made by docking it at random sites. It then tried 64 changes to the lowest. Another learned potential relaxed 144 more starts. DFT relaxed 4 of the proposed structures.", "known_errors": ["Against 9 binding energies of H, O and small molecules on Ru, Rh and Ir, derived from measurements, the mean absolute error was 0.33 eV (29% of the mean size) in rev-vdW-DF2, 0.49 (43%) in r²SCAN+rVV10, 0.33 (29%) in optB88-vdW and 0.29 (25%) in RPBE. In rev-vdW-DF2, all of them were too strong. RPBE's error is mostly that of NH₃ and two alkanes, which it binds too weakly or not at all. In rev-vdW-DF2, 7 differences between them of over 0.2 eV (0.61 on average) were 25% off, and 100% had the right sign. So rev-vdW-DF2 missed our pass mark (0.2 eV and 25%, with differences under 50% off and 85% right in sign). Trends between faces are barely tested. No measured case had a halogen, a precursor or a large ligand, or was on Mo or a compound.", "A random 75 early fragments were searched again, about three times as hard and from another seed. In rev-vdW-DF2 that found a state over 0.1 eV lower (3% of a mean formation energy) in 6 of them, by at most 0.8 eV. The larger ones among them had had about 50 to 65 starts on PET-MAD, where later ones have 112."], "formation_energy_eV": {"reaction": "3 CH4(g) + NH3(g) → CH3N(CH2)CH2* + 4 H2(g)", "rev-vdW-DF2": 2.52, "r²SCAN+rVV10": 2.85, "optB88-vdW": 2.54, "RPBE": 4.37, "range": "1.85 eV, 60% of their mean size (0.33 eV without RPBE)", "signs": "agree"}, "in_rev-vdW-DF2": {"bonded": "C to 2 Ni; N to 1 Ni; C to 1 Ni", "bonds_to_the_slab_Å": {"C1–Ni(s)": [2.06, 2.17], "N4–Ni(s)": [1.95], "C5–Ni(s)": [1.96]}, "own_bonds_Å": {"C1–N4": 1.46, "N4–C5": 1.47, "N4–C8": 1.48}, "bader_charge_e": -0.27, "bader_charges_e": {"C1": 0.03, "N4": -0.97, "C5": 0.14, "C8": 0.31}, "work_function_eV": {"clean": 5.33, "with_it": 4.09}, "d_band_centre_of_the_bonded_atoms_when_clean_eV": -1.46, "moment_of_the_cell_μB": {"clean": 41.45, "with_it": 40.0}, "largest_move_of_a_slab_atom_Å": 0.14, "wavenumbers_cm-1": "104 117 131 191 255 301 340 356 463 483 520 616 775 913 1014 1036 1044 1075 1113 1224 1234 1333 1383 1409 1428 1433 2814 2879 2901 2913 3001 3007 3031", "poses_and_their_eV_above_it_on_the_structures_mesh": [["C to 2 Ni; N to 1 Ni; C to 1 Ni", 0.0], ["C to 1 Ni; N to 1 Ni; C to 2 Ni", 0.01], ["C to 1 Ni (×2)", 0.36]], "structure_Å": "C1 0.00 0.00 1.72; H2 -0.97 0.32 2.15; H3 0.80 0.62 2.18; N4 0.22 -1.43 1.95; C5 1.63 -1.81 1.96; H6 2.25 -1.06 2.50; H7 1.73 -2.80 2.41; C8 -0.63 -2.05 2.98; H9 -0.32 -1.70 3.98; H10 -0.52 -3.14 2.92; H11 -1.68 -1.80 2.80; Ni(s) 1.09 0.49 0.04; Ni(s) -1.35 0.43 0.08; Ni(s) -0.14 -1.76 0.07; Ni(s) 2.33 -1.74 0.13"}, "run_times": ["a search for a fragment's poses with the learned potential PET-MAD (75 atoms): 702 s on 16 vCPUs (Intel Xeon).", "relaxations with a learned potential, and not DFT (75 atoms): 14 s on one shared H100.", "rev-vdW-DF2 relaxation of a slab, 5 runs (64 to 75 atoms): 78 to 521 s each on 16 vCPUs (AMD EPYC).", "rev-vdW-DF2 single point on a slab, with a search for lower electronic states, 3 runs (64 to 75 atoms): 145 to 484 s each on 16 vCPUs (AMD EPYC, Intel Xeon).", "r²SCAN+rVV10 single point on a slab, with a search for lower electronic states, 2 runs (64 to 75 atoms): 550 to 1,615 s each on 16 vCPUs (Intel Xeon).", "optB88-vdW single point on a slab, with a search for lower electronic states, 2 runs (64 to 75 atoms): 158 to 539 s each on 16 vCPUs (AMD EPYC, Intel Xeon).", "RPBE single point on a slab, with a search for lower electronic states, 2 runs (64 to 75 atoms): 258 to 316 s each on 16 vCPUs (Intel Xeon).", "rev-vdW-DF2 force constants of an adsorbate by finite differences in the DFT code, 2 runs (75 atoms): 840 to 1,481 s each on 16 vCPUs (Intel Xeon)."]}